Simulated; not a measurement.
{"formula": "K3Y3NpS8", "space_group": "R-3m", "property": "phonon spectrum", "method": {"name": "harmonic phonons by finite displacements in r²SCAN+rVV10", "program": "The DFT code for the forces and phonopy 4.13 for the interpolation, with our own scripts for the force constants and sums", "known_error": "Our tests against measurement had no spectrum whose electrons changed their state."}, "notes": ["Wavevectors q are in the reciprocal axes of the conventional cell.", "The vibrations are calculated without spin–orbit coupling, which can shift them with such heavy atoms.", "We haven't tested the vibrations of any compound of Np, Pu, Am or Cm against measurement.", "The remaining notes are on the crystal's structure and ground state.", "A partly filled 5f shell has several states in r²SCAN, and a calculation can end in one that is up to 0.1 eV per atom above the lowest, with another gap and another ranking of the magnetic orders.", "The ground state's moments on neptunium are the spins alone, without the orbital moments that spin–orbit coupling brings. The real moments on neptunium, and their order, may be quite different, or they may vanish.", "r²SCAN puts the filled 5f levels of neptunium too high and the empty ones too low, so the real gap may be much wider than r²SCAN's.", "r²SCAN+rVV10 can choose the wrong magnetic order, or give one to a crystal that really has none."], "caution": "Some of these results are doubtful; see the notes after them.", "values": {"has_imaginary_modes": null, "highest_frequency_cm-1": null, "mean_frequency_cm-1": null, "zero_point_energy_meV_per_atom": null, "vibrational_entropy_J_per_K_mol_atoms": null, "isochoric_heat_capacity_J_per_K_mol_atoms": null}, "structure": {"cell": {"a": 7.998, "c": 22.107}, "sites": [["K", "9d", 0.5, 0, 0.5], ["Y", "9e", 0.5, 0, 0], ["Np", "3a", 0, 0, 0], ["S", "6c", 0, 0, 0.2658], ["S", "18h", 0.1642, 0.8358, 0.0667]], "relaxed_in": "r²SCAN+rVV10", "starting_structure": "a calculated one from the Alexandria database"}, "ground_state": {"method": "r²SCAN+rVV10", "program": "dft", "energy_above_hull_meV_per_atom": 26, "magnetic_order": "antiferromagnetic"}, "notes_on_the_results": {"notes": ["The spectrum isn't settled, since shifts of the atoms by about 0.003 Å changed the energy or the moments by more than harmonic forces allow.", "So the following numbers, which the forces give all the same, don't count as values. They may be far off, and show neither that the crystal is stable nor that it would distort. They were found by frozen waves at 6 distinct wavevectors, interpolated by phonopy from a superlattice that is at least 15 Å across. Its magnetic state has less symmetry than its space group, as has any distortion that comes with it, which can split modes, and where it makes two kinds of one named point, the softer is listed. The lowest mode is 37 cm⁻¹ at q = (0, 0, 3/2).", "At Γ the optical modes are at 73, 77, 81 (×2), 88, 88, 112 (×2), 120 (×2), 121, 134 (×2), 136, 163, 176, 176, 185, 204, 204, 209, 210 (×2), 213, 213, 214, 214, 218, 221, 226 (×2), 237, 238, 238, 258, 258 (×2), 274, 274, 279, 279 and 290 cm⁻¹. That is without the field of a longitudinal wave, with which the highest is 312 cm⁻¹. No mode elsewhere is higher.", "On the zone's boundary, where a wave doubles the cell, the lowest mode at each point is 37 cm⁻¹ at q = (0, 0, 3/2), 47 cm⁻¹ at q = (0, 1/2, 1) and 52 cm⁻¹ at q = (1/2, 0, 1/2). The softest has 40% of its kinetic energy on Np, 32% on Y and 28% on S, and moves the atoms mostly perpendicular to c. Np moves furthest.", "The sums over the zone give a mean frequency of 180 cm⁻¹, a zero-point energy of 33.5 meV per atom, and at 298 K an entropy of 31.9 and a heat capacity of 23.2 J/(K·mol of atoms). The lowest gap in the spectrum runs from 194 to 203 cm⁻¹.", "The remaining notes are on the crystal's structure and ground state.", "The spins lie 8.0 Å or more apart and hardly couple, so they would be paramagnetic at all but the lowest temperatures."]}, "run_times": {"this_property": ["r²SCAN+rVV10 single point, 113 runs (spin-polarised): from 6.6 min (30 atoms, 32 k-points) to 87 min (60 atoms, 16 k-points) on 16 vCPUs, summing to 85 h.", "r²SCAN+rVV10 single point, 15 runs (60 atoms, 16 k-points, spin-polarised): 42 to 81 min each on 32 vCPUs (Intel Xeon), summing to 14 h.", "r²SCAN+rVV10 single point, with its SCF unconverged, 2 runs (60 atoms, 16 k-points, spin-polarised): 81 min to 1.7 h each on 16 vCPUs (Intel Xeon).", "PBEsol+U single point, 2 runs (30 atoms, 15 k-points, spin-polarised): 38 s to 3.0 min each on 4 vCPUs (Intel Xeon).", "PBEsol+U single point (30 atoms, 64 k-points, spin-polarised): 43 s on 16 vCPUs (Intel Xeon).", "PBEsol+U search for the lowest filling of the orbitals (30 atoms, 4 k-points, spin-polarised, light settings): 2.5 min on 4 vCPUs (Intel Xeon).", "PBEsol+U relaxation (30 atoms, 15 k-points, spin-polarised, 5 steps): 92 s on 16 vCPUs (Intel Xeon).", "PBEsol+U single point with band energies, 2 runs (30 atoms, 64 k-points, spin-polarised): 39 s (bands at 50 k-points) and 45 s (bands at 48 k-points) on 16 vCPUs (AMD EPYC).", "PBEsol+U DFPT permittivity and Born charges with their ground state (30 atoms, 24 k-points, 96-point k-mesh for the field's response in a reduced basis, spin-polarised): 12 min on 16 vCPUs (Intel Xeon).", "phonopy, phonon spectrum and thermal properties from given force constants (15 atoms): 10 s on 4 vCPUs (Intel Xeon).", "Together these used 1873 vCPU-hours."]}}